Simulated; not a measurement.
{"formula": "La2W2Si2C", "space_group": "C2/m", "property": "surface energy and work function", "of": {"face": "(1 0 0)", "terminations": ["La, with C at 0.71 Å beneath it as cut", "Si, with W at 0.61 Å beneath it as cut"]}, "method": {"name": "r²SCAN on a slab", "program": "dft", "known_error": "In our r²SCAN tests, work functions were 0.2 eV too low on average and up to 0.7 (37 faces of 16 crystals), and five elements' mean surface energies within 21% of measurement; compounds' are untested."}, "notes": ["The surface stress is rough: in our test on one face of a metal, it went from 0.8 to 1.9 N/m with the mesh and the thickness.", "The cut breaks 20.0 La–W (3.40 to 3.76 Å), 16.7 La–Si (3.15 to 3.20 Å), 6.7 La–La (3.76 Å) and 3.3 W–C (2.04 Å) bonds per nm², for the two new faces together.", "The slab's two sides differ, so its energy and stress are their means, and any pair of numbers is in the order of the terminations.", "The slab is bare and stoichiometric. A learned potential (PET-OMat) chose its cut and starting positions, from which r²SCAN relaxed it, with its middle held. A reconstruction may have been missed, and no other thickness was tried.", "The values leave out spin–orbit coupling."], "structure": {"cell": {"a": 11.303, "b": 3.997, "c": 7.497, "beta": 126.32}, "sites": [["La", "4i", 0.4217, 0, 0.6953], ["W", "4i", 0.2053, 0, 0.0752], ["Si", "4i", 0.1382, 0, 0.6827], ["C", "2a", 0, 0, 0]], "relaxed_in": "r²SCAN", "starting_structure": "a calculated one from the Alexandria database", "slab": {"atoms": 21, "thickness_A": 13.7, "surface_cell": {"a": 4.0, "b": 7.5, "gamma": 90.0}}}, "values": {"mean_surface_energy_J_per_m2": 1.93, "work_function_eV": [2.08, 4.67], "mean_tensile_surface_stress_averaged_over_directions_N_per_m": 0.6, "outer_atoms_move_out_from_slab_middle_A": [{"La": -0.11}, {"Si": -0.11}]}, "ground_state": {"method": "r²SCAN", "program": "dft", "energy_above_hull_meV_per_atom": 12, "magnetic_order": "none"}, "notes_on_the_results": {"notes": ["Another cut of this face gives 1.85 J/m², as the mean of its two sides.", "Another cut of this face gives 1.87 J/m²."]}, "run_times": {"this_property": ["The learned potential PET-OMat, first guess at the structure, which DFT may not use (7 atoms): 7 s on 4 vCPUs (AMD EPYC).", "The learned potential PET-OMat, screening and relaxations of candidate slabs, 3 runs (at most 112 atoms): from 40 s (1 face) to 1.8 min (14 faces) on 16 vCPUs, summing to 3.2 min.", "r²SCAN relaxation in a fixed cell, 6 runs (cell with vacuum): from 33 s (21 atoms, 50 k-points, 7 steps) to 2.1 min (42 atoms, 25 k-points, 6 steps) on 16 vCPUs, summing to 8.2 min.", "r²SCAN single point, 12 runs: from 29 s (14 atoms, 840 k-points) to 1.9 min (42 atoms, 63 k-points, cell with vacuum) on 16 vCPUs, summing to 13 min.", "Together these used 6.4 vCPU-hours.", "These runs were for 6 cuts of its faces together."]}}